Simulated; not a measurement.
{"formula": "W2OF8", "space_group": "P2/c", "property": "magnetic ground state among collinear orders", "method": {"name": "r²SCAN+U+rVV10 (U = 3 eV on W)", "program": "dft", "known_error": "On oxides and halides with a U in our tests, it told rightly whether a magnet has a net moment or is an antiferromagnet in 158 of 184, missed measured ordered moments by 0.3 μB on average, and gave an order to 10 of 11 that really have none. Its competing phases and elements may have used any of our builds. Put on one zero, their energies agreed within 0.13 meV per atom in nine of ten, but about one magnetic run in fifty ended in another state."}, "notes": ["The moments are spins alone, and a site's is that within a sphere whose radius is about 0.4 of its atom's shortest bond. That holds only a third to three quarters of a 4d or 5d ion's spin.", "A label such as W1 counts that element's sites, in the structure's order.", "The values with spin–orbit coupling rest on a further run, with no atom moved and the spins started along c. All the others leave it out.", "The magnetic orders were compared without spin–orbit coupling, which is strong on W, and can change which is lowest."], "caution": "Some of these results are doubtful; see the notes after them.", "values": {"magnetic_order": "antiferromagnetic", "kind_of_order_is_decided_in_this_method": true, "net_moment_μB_per_formula_unit": 0.0, "site_moments_μB": {"W1": [0.75, -0.75], "W2": [0.1, -0.1], "O": [0.09, -0.09], "F3": [0.04, -0.04], "F4": [0.04, -0.04]}, "with_spin_orbit": {"sizes_of_spin_moments_μB": {"W": {"from": 0.1, "to": 0.74}}}, "without_it_on_the_same_k_points": {"sizes_of_spin_moments_μB": {"W": {"from": 0.1, "to": 0.75}}}, "list_of_orders": [{"order": "the ground state's order (spins opposed in all of the W1–W1 pairs at 3.05 Å, none at 4.81 Å, all at 4.96 Å and all at 7.59 Å)", "energy_meV_per_magnetic_atom": -4.1}, {"order": "spins opposed in all of the W1–W1 pairs at 3.05 Å, none at 4.81 Å, all at 4.96 Å and none at 7.59 Å", "energy_meV_per_magnetic_atom": -4.0}, {"order": "spins opposed in all of the W1–W1 pairs at 3.05 Å, all at 4.81 Å, none at 4.96 Å and all at 7.59 Å", "energy_meV_per_magnetic_atom": -3.8}, {"order": "spins opposed in all of the W1–W1 pairs at 3.05 Å, none at 4.81 Å, none at 4.96 Å and all at 7.59 Å", "energy_meV_per_magnetic_atom": -3.8}, {"order": "parallel spins", "energy_meV_per_magnetic_atom": 0}]}, "structure": {"cell": {"a": 8.161, "b": 4.956, "c": 15.632, "beta": 108.61}, "sites": [["W", "4g", 0.0104, 0.0553, 0.1544], ["W", "4g", 0.4052, 0.2386, 0.6195], ["O", "4g", 0.2046, 0.0955, 0.6185], ["F", "2e", 0, 0.7675, 0.25], ["F", "2f", 0.5, 0.9088, 0.25], ["F", "4g", 0.0271, 0.3859, 0.1016], ["F", "4g", 0.152, 0.1181, 0.9411], ["F", "4g", 0.1627, 0.1863, 0.2796], ["F", "4g", 0.3381, 0.3866, 0.5076], ["F", "4g", 0.3669, 0.5496, 0.6757], ["F", "4g", 0.365, 0.3569, 0.8488], ["F", "4g", 0.4883, 0.0776, 0.0862]], "relaxed_in": "r²SCAN+U+rVV10 (U = 3 eV on W)", "starting_structure": "a calculated one from the Materials Project"}, "ground_state": {"method": "r²SCAN+U+rVV10", "program": "dft", "energy_above_hull_meV_per_atom": 55}, "notes_on_the_results": {"notes": ["By their coarse meshes of k-points, the list's energies can be several meV off.", "The crystal's relaxation moved far from the starting structure.", "Spins are opposed in all of the W1–W1 pairs at 3.05 Å. The spins form (012) layers 1.6 to 2.5 Å apart, two up and two down.", "This is the lowest state found from 25 collinear starts. The list's distances and energies, per magnetic atom, are from rougher runs with fewer k-points, on one structure close to the final one. With the two compared states relaxed and with the full k-points, this state lies 3.4 meV per magnetic atom below parallel spins. The list leaves out further states, from −0.2 up. The atoms that count as magnetic here are half of the W.", "The electrons with a U may settle in several states, and this is the lowest that a search found in this cell.", "A U works against bonds between atoms of Mo or W, and favours moments in their place. In our tests the U stretched the Mo–Mo pairs of four halides 0.6 to 0.7 Å beyond their measured lengths, which r²SCAN alone missed by 0.2 to 0.3. It stretched two other crystals' by 0.2, and left several as they were. In this crystal, atoms of Mo or W have moments, and their polyhedra share edges or faces. Not all such neighbours really bond. But if these do, their moments, their couplings and the gap may be false, and a form with shorter bonds may be more stable. An oxide may also seem much more stable than it is: of 36 with such moments, the U lowered the energy above the hull in 28, and by over 100 meV per atom in 11.", "The ground state's band edges weren't searched for again with spin–orbit coupling, so its gap with that may be too wide.", "The gap in r²SCAN+U+rVV10 may be too narrow, but a U on Mo or W can also open a gap in a crystal that is really a metal."]}}